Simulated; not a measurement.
{"formula": "Bi0.733As1.267Te3", "space_group": "R-3m", "property": "random alloy", "of": {"alloy": "(Bi1-xAsx)2Te3", "x": 0.633}, "method": {"name": "r²SCAN+rVV10 on a special quasirandom cell of 75 atoms, at 0 K and without the entropy of mixing; the gap is HSE06's without spin–orbit coupling, self-consistent on one k-point, plus what a dense mesh adds in the end members, and with degenerate band edges averaged", "program": "The DFT code, and icet 4.0 for the arrangement", "known_error": "In our tests on 56 compounds of Tl, Pb or Bi, HSE06 without spin–orbit coupling missed the measured gap by 0.5 eV on average, and was usually too wide; in 15 alloys, mostly of tetrahedral semiconductors, its bowing was 0.2 eV off on average."}, "notes": ["A point with no name holds a band edge of an end member, and in the alloy may lie on a valley's slope.", "The distances are means over each shared site's 6 nearest atoms.", "The formation energy is relative to rhombohedral Bi, grey As and trigonal Te.", "Our list of phases has no other structure of this formula, so none was compared.", "Coordinates of k are in the reciprocal axes of the conventional cell."], "caution": "Some of these results are doubtful; see the notes after them.", "structure": {"cell": {"a": 4.198, "c": 30.937}, "sites": [[{"Bi": 0.367, "As": 0.633}, "6c", 0, 0, 0.3973], ["Te", "3a", 0, 0, 0], ["Te", "6c", 0, 0, 0.2167]], "relaxed_in": "r²SCAN+rVV10", "starting_structure": "one between the relaxed Bi2Te3 and As2Te3, both begun in the structure of Bi2Te3, which is a measured one from the Crystallography Open Database"}, "values": {"band_gap_eV": 0.87, "band_gap_with_spin_orbit_eV": null, "gap_type": null, "valence_top_at": "Γ", "conduction_bottom_at": "near k = (0, 0.1, 1.18)", "least_direct_gap_eV": 0.89, "gaps_to_the_conduction_edge_at_other_points_eV": {"zone-boundary point k = (0.5, 0, 0.5)": 1.03, "near k = (0.13, 0.13, 0)": 1.04}, "bowing_at_this_x_eV": -0.22, "end_members_gaps_in_this_structure_eV": {"Bi2Te3": 0.86, "As2Te3": 0.52}, "mixing_energy_meV_per_atom": 14.2, "interaction_parameter_eV_per_shared_site": 0.153, "formation_energy_eV_per_atom": -0.079, "density_g_per_cm3": 6.66, "volume_Å3_per_atom": 31.48, "volume_above_vegards_law_percent": 2.5, "mean_nearest_neighbour_distances_Å": {"Bi–Te": 3.13, "As–Te": 2.98}}, "ground_state": {"method": "r²SCAN+rVV10", "program": "dft", "energy_above_hull_meV_per_atom": 24}, "notes_on_the_results": {"notes": ["The direct and indirect gaps are too close to tell which is the smaller.", "The gap with spin–orbit coupling has no value, since the coupling was calculated in r²SCAN+rVV10, whose gap is too small here, beside the coupling's strength in these elements, for its change to be carried over safely to HSE06.", "The bowing is of the gap from Γ to near k = (0, 0.1, 1.18), which is 1.06 eV in Bi2Te3 and 0.69 in As2Te3.", "Among measured and predicted phases the hull is of As2Te3 (C2/m) and another form of Bi2Te3 (R-3m), and lies 10 meV per atom below the end members in this structure, from which the mixing energy is taken.", "The structure is the supercell's average, in Bi2Te3's symmetry, and the atoms lie up to 0.50 Å from its sites. A learned potential took the relaxation's first steps, and DFT finished it."]}, "run_times": {"this_property": ["r²SCAN+rVV10 single point, 7 runs (5 atoms): from 10 s (100 k-points) to 25 s (100 k-points, spin-polarised) on 4 vCPUs, summing to 2.1 min.", "r²SCAN+rVV10 relaxation, 7 runs (5 atoms): from 28 s (64 k-points, 5 steps) to 67 s (121 k-points, 10 steps) on 4 vCPUs, summing to 5.2 min.", "r²SCAN+rVV10 relaxation, 3 runs: from 18 s (5 atoms, 338 k-points, 6 steps) to 61 min (75 atoms, 2×2×2 k-mesh, 14 steps) on 16 vCPUs (Intel Xeon), summing to 62 min.", "r²SCAN+rVV10 single point with band energies, 8 runs (5 atoms): from 8 s (144 k-points, bands at 23 k-points) to 20 s (144 k-points, bands at 94 k-points) on 4 vCPUs, summing to 2.0 min.", "r²SCAN+rVV10 single point with band energies (75 atoms, 1 k-point, bands at 13 k-points): 21 min on 16 vCPUs (Intel Xeon).", "r²SCAN+rVV10+SOC single point with band energies, 3 runs (5 atoms): from 28 s (100 k-points, bands at 6 k-points) to 45 s (15 k-points, bands at 8 k-points) on 4 vCPUs (Intel Xeon), summing to 1.8 min.", "r²SCAN+rVV10+SOC single point with band energies (5 atoms, 100 k-points, with a search for the band edges): 66 s on 16 vCPUs (Intel Xeon).", "r²SCAN+rVV10+SOC single point with band energies (75 atoms, 1 k-point, bands at 2 k-points): 44 min on 32 vCPUs (Intel Xeon).", "The learned potential PET-MAD, first guess at the structure, which DFT may not use (5 atoms): 10 s on 4 vCPUs (Intel Xeon).", "The learned potential PET-MAD, relaxations of the shaken end members, with the choice of their supercell (75 atoms): 31 s on 4 vCPUs (Intel Xeon).", "HSE06 single point with band energies, 4 runs (5 atoms, bands at 8 k-points): from 76 s (100 k-points) to 2.0 min (15 k-points) on 16 vCPUs (Intel Xeon), summing to 6.2 min.", "icet and the learned potential PET-MAD, search for a special quasirandom structure, and its relaxation to start DFT from (75 atoms): 48 s on 4 vCPUs (Intel Xeon).", "HSE06 single point with unfolded bands, 2 runs (75 atoms, 1 k-point): 30 min (bands at 1 k-point) and 66 min (bands at 4 k-points) on 60 vCPUs (Intel Xeon).", "Together these used 145 vCPU-hours.", "Of these, the runs added for a random alloy's supercell used 144 vCPU-hours.", "Its runs, timed or not, include those on its pure end members."]}}